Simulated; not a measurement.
{"formula": "Sc2Mn3Ni", "space_group": "P6_3/mmc", "property": "Bader charges", "method": {"name": "r²SCAN, with Bader's analysis of the density", "program": "our DFT code", "known_error": "In our tests on over 100 crystals, our DFT code's and VASP's mean charges of an element differed by 0.01 e in the median, and by about 0.3 e at most, in perchlorates, where our DFT code's match a calculation with all the electrons."}, "notes": ["A Bader charge is not an oxidation state: in a salt it's usually smaller, and in an alloy it also counts how the atoms share the space.", "Our own script averages the atoms' charges, and gives any maximum of the density on a bond between two like atoms of a non-metal or metalloid to those atoms.", "Electrons between the atoms, as in an electride, count as an atom's unless the density has a maximum there.", "The remaining notes are on the crystal's structure and ground state.", "r²SCAN can give a metal moments that are too large, or that the real one lacks, and can choose the wrong order.", "r²SCAN's large moments on Mn made several metals' volumes over 5% too large in our tests."], "caution": "The crystal's structure or ground state is in some doubt; see the notes after the results.", "values": {"mean_charges_e": {"Sc": 1.42, "Mn": -0.51, "Ni": -1.3}, "mean_basin_volumes_Å3": {"Sc": 11.8, "Mn": 17.5, "Ni": 18.9}}, "structure": {"cell": {"a": 5.141, "c": 8.316}, "sites": [["Sc", "4f", "1/3", "2/3", 0.0609], ["Mn", "6h", 0.8341, 0.6682, 0.25], ["Ni", "2a", 0, 0, 0]], "relaxed_in": "r²SCAN", "starting_structure": "a calculated one from the Alexandria database"}, "ground_state": {"method": "r²SCAN", "program": "our DFT code", "energy_above_hull_meV_per_atom": 27, "magnetic_order": "ferrimagnetic"}, "notes_on_the_results": {"notes": ["The remaining notes are on the crystal's structure and ground state.", "Another structure of this formula, one from Alexandria in space group C2/m, lies 7 meV per atom below the crystal.", "A non-collinear magnetic order, of which none was calculated, is likely to be lower.", "In its magnetic order, a distortion strains the crystal by up to 2.3% and shifts atoms by up to 0.03 Å, which is averaged out in the structure that is given."]}, "run_times": {"this_property": ["Our DFT code, r²SCAN single point with Bader charges (12 atoms, 500 k-points, spin-polarised): 27 s on 16 vCPUs (AMD EPYC)."]}}